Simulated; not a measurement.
{"formula": "Li2UO3", "space_group": "Cmmm", "property": "electric field gradients and quadrupole couplings", "method": {"name": "r²SCAN+U (U = 1 eV on uranium)", "program": "dft", "known_error": "In our tests on 74 crystals, none a known magnet or with a U, 83 quadrupole couplings lay typically 10% from the measured ones, but small ones can be far off, and in four salts with nearly degenerate d orbitals Fe's Mössbauer splittings were mostly 1.6 to 3 times too large."}, "notes": ["The gradients are for atoms at rest. Vzz is the tensor's principal value of largest size. A coupling is the size of eQVzz/h, for the isotope's tabulated quadrupole moment Q (Stone, IAEA, INDC(NDS)-0833, 2021). A site's number counts its element's sites in the structure's order.", "Spin–orbit coupling is left out, which can move the gradients at and beside U. In our tests it moved some heavy elements' by next to nothing, and Bi's in Bi₂Se₃ by over half.", "The gradients are those of the magnetic state, whose order, uneven filling of the orbitals or slight distortion can give a site a gradient or an asymmetry that the structure's symmetry forbids. Where it makes a site's atoms differ, the largest is given. An NQR line leaves out the hyperfine field of that order, which would split it.", "The remaining notes are on the crystal's structure and ground state.", "The ground state's moments on uranium are the spins alone, without the orbital moments that spin–orbit coupling brings. The real moments on uranium, and their order, may be quite different, or they may vanish.", "In our tests on UO₂, CeO₂ and CeF₃, the gap in r²SCAN+U was about 1 to 3 eV too narrow (against the measured gaps in Chen and Kaltsoyannis, J. Phys. Chem. C 126, 11426, 2022; Lukens et al., Chemical Science, 2023; and Itoh et al., Journal of Luminescence, 2009).", "With spin–orbit coupling a gap in r²SCAN+U is usually too narrow, so it needn't be nearer the real one than the gap without.", "r²SCAN+U can choose the wrong magnetic order, or give one to a crystal that really has none."], "caution": "Some of these results are doubtful; see the notes after them.", "structure": {"cell": {"a": 4.483, "b": 9.587, "c": 3.574}, "sites": [["Li", "4i", 0, 0.1589, 0], ["U", "2c", 0.5, 0, 0.5], ["O", "2d", 0, 0, 0.5], ["O", "4i", 0, 0.3554, 0]], "relaxed_in": "r²SCAN+U (U = 1 eV on uranium)", "starting_structure": "a calculated one from the Alexandria database"}, "values": {"sites": {"Li": {"Vzz_1e21_V_per_m2": 0.193, "asymmetry": 0.8, "Vzz_axis": "along c", "isotope": "7Li", "quadrupole_coupling_size_MHz": 0.187, "highest_NQR_line_MHz": 0.103}, "U": {"Vzz_1e21_V_per_m2": null}, "O1": {"Vzz_1e21_V_per_m2": -2.57, "asymmetry": 0.02, "isotope": "17O", "quadrupole_coupling_size_MHz": 1.59, "highest_NQR_line_MHz": 0.476}, "O2": {"Vzz_1e21_V_per_m2": 1.38, "asymmetry": 0.37, "isotope": "17O", "quadrupole_coupling_size_MHz": 0.853, "highest_NQR_line_MHz": 0.25}}}, "ground_state": {"method": "r²SCAN+U", "program": "dft", "energy_above_hull_meV_per_atom": 38, "magnetic_order": "antiferromagnetic"}, "notes_on_the_results": {"notes": ["In 10²¹ V/m², Vzz comes out as −35.3 (asymmetry 0.99) at U. That isn't given as a value, since the f shell may be partly filled, and this calculation can't be relied on for which of its orbitals are filled.", "Where the asymmetry is near 1, Vzz's sign and axis say little.", "The remaining notes are on the crystal's structure and ground state.", "An order of the f orbitals strains the crystal by up to 0.4%, which is averaged out in the structure that is given.", "The electrons with a U may settle in several states, and this is the lowest that a search found in this cell."]}, "run_times": {"this_property": ["r²SCAN+U single point with electric field gradients (12 atoms, 288 k-points, spin-polarised): 37 s on 16 vCPUs (Intel Xeon)."]}}